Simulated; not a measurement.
{"formula": "CuGa3As2Se2", "space_group": "P-4m2", "property": "piezoelectric response", "method": {"name": "r²SCAN, from the Berry phases and stresses of strained cells, the Born charges and the vibrations at Γ, at 0 K", "program": "dft", "known_error": "In our tests of r²SCAN on three crystals like wurtzite, d₃₃ was 2 to 20% from the measured one, and a soft crystal's coefficients, or those whose electrons' and atoms' parts largely cancel, can be much further off."}, "notes": ["The coefficients are the independent ones of one domain, in Voigt's notation, with x along a and y in the plane of a and b. e is for a held strain, and d for a free crystal.", "The remaining notes are on the crystal's structure and ground state.", "r²SCAN puts Cu's and Ag's filled d levels too high, so such a compound's gap is typically 0.6 to 1.1 eV too narrow, and can close."], "caution": "Some of these results are doubtful; see the notes after them.", "values": {"largest_longitudinal_e_C_per_m2": null, "largest_longitudinal_d_pC_per_N": null, "largest_shear_d_pC_per_N": null, "size_of_hydrostatic_d_pC_per_N": null, "largest_longitudinal_g_mV_m_per_N": null, "largest_thickness_coupling_k2_percent": null, "largest_shear_thickness_coupling_k2_percent": null, "largest_clamped_film_e31f_C_per_m2": null, "largest_harvesting_figure_GPa": null, "e_C_per_m2": null, "d_pC_per_N": null}, "structure": {"cell": {"a": 3.976, "c": 11.281}, "sites": [["Cu", "1a", 0, 0, 0], ["Ga", "1d", 0, 0, 0.5], ["Ga", "2f", 0.5, 0.5, 0.2484], ["As", "2g", 0, 0.5, 0.3737], ["Se", "2g", 0, 0.5, 0.8801]], "relaxed_in": "r²SCAN", "starting_structure": "a calculated one, made by putting other elements into a structure from the Materials Project or the Crystallography Open Database and relaxing it with the learned potential PET-OMat"}, "ground_state": {"method": "r²SCAN", "program": "dft", "energy_above_hull_meV_per_atom": 9, "magnetic_order": "none"}, "notes_on_the_results": {"notes": ["The numbers that follow are only as calculated, and are too unsure to count as results. In r²SCAN the least direct gap is only 0.30 eV, which is too small for us to rely on the response to a field.", "Piezoelectric stress coefficients, with x along a and y in the plane of a and b: e₁₅ = −0.12 and e₃₁ = −0.13 C/m². Strain coefficients, for a free crystal, as calculated but too unsure to count: d₁₅ = −2.4 and d₃₁ = −1.2 pC/N.", "Elastic constants, with the atoms free and no field: C₁₁ = 132, C₁₂ = 27.6, C₁₃ = 53.4, C₃₃ = 104, C₄₄ = 49.3 and C₆₆ = 26.2 GPa.", "The longitudinal e is largest in size along (x, y, z) = (0.82, 0.00, 0.58), at −0.14 C/m². Of that, −0.88 comes from the electrons with the atoms held, and +0.74 from the atoms' shifts.", "A plate's most nearly longitudinal thickness vibration has a coupling k² of up to 0.1%, with the plate's normal along (x, y, z) = (0.81, 0.00, 0.59). Along it, the static permittivity with the cell held is 13.8, and the stiffness against stretching is 138 GPa. A shear thickness vibration's k² is up to 0.2%, with the normal along (x, y, z) = (0.49, 0.49, 0.72).", "In a film that its substrate holds in the plane, the transverse coefficient e₃₁,f, which is the charge on its faces for a stretch in the plane, is up to 0.13 C/m² in size, with the film's normal along c. The harvesting figure e₃₁,f²/ε is up to 0.1 GPa, with the normal along c, where the film's relative permittivity is 13.2.", "In size, the largest longitudinal d is 1.4 pC/N, along (x, y, z) = (0.82, 0.00, 0.58). The largest voltage coefficient g of a plate with electrodes on its faces, which is d over the free crystal's permittivity, both along its normal, is 11.4 mV m/N, along (x, y, z) = (0.81, 0.00, 0.58). The largest shear coefficient of any cut is 2.5 pC/N in size, with the field along c, and the shear in the plane normal to the field. The crystal isn't polar, so an equal pressure on all sides gives no polarisation.", "The electrons' and the atoms' parts largely cancel, so e and the figures that follow from it are rough."]}, "run_times": {"this_property": ["r²SCAN DFPT Γ-point phonons, permittivity and Born charges with their ground state (8 atoms, 200 k-points, 480-point k-mesh for the field's response in a reduced basis): 10 min on 16 vCPUs (AMD EPYC).", "r²SCAN single point with Berry-phase polarisation, 3 runs (8 atoms, 576 k-points): 63 to 90 s each on 4 vCPUs (AMD EPYC), summing to 4.0 min.", "r²SCAN single point with Berry-phase polarisation, 2 runs (8 atoms, 576 k-points): 45 to 93 s each on 16 vCPUs (AMD EPYC).", "Together these used 3.6 vCPU-hours."]}}